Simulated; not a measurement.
{"formula": "ScMn2Pd8", "space_group": "C2/m", "property": "orbital make-up of the electronic states", "method": {"name": "r²SCAN, with Löwdin's projections of the states", "program": "our DFT code", "known_error": "In our tests on 61 crystals, our DFT code and VASP agreed within 0.05 eV on a centre and 1 point on a share nine times in ten, but another choice of orbitals often changes a share by 10 to 60% of itself, and typically moves a centre by 0.1 eV, or by 0.3 for an early metal's d and 0.7 for a metal's p."}, "notes": ["Our DFT code projects the states on free atoms' orbitals, made orthogonal by Löwdin's method, and our own script averages over energy, so counts and shares are approximate.", "A shell's centre is the mean energy of the middle 80% of its filled states, over all its element's atoms, and its marks are the means around their 10% and 90% points. Its count includes its share of the bonds, so a formally empty shell has one too.", "Energies are from the Fermi level, and states are counted down to −12 eV, or −17 for Sc 3d. A shell may have gaps between its marks, so its centre is a mean and needn't be a level. Weight in a distant band can pull a mark far out, and the centre too.", "Densities of states are of both spins, and are converged to about 5%, except beside narrow peaks and in dips. Those at the Fermi level are averaged over about 0.1 eV, so beside a steep edge they take in its tail.", "The rest of the states lies in shells that aren't named, such as most elements' outer s, or in no orbital, as between the atoms. Most metals' empty p shells aren't projected on, so their neighbours' counts and shares take in part of that weight.", "The d shell of Sc is wide enough to take in part of the neighbours' states, so its weight in the filled states and at the Fermi level can be too high.", "The remaining notes are on the crystal's structure and ground state.", "r²SCAN can give a metal moments that are too large, or that the real one lacks, and can choose the wrong order."], "values": {"filled_shells": {"Sc 3d": {"electrons_per_atom": 1.6, "centre_eV": -2.86, "lower_mark_eV": -4.8, "upper_mark_eV": -0.8}, "Mn 3d": {"electrons_per_atom": 5.4, "centre_eV": -3.31, "lower_mark_eV": -4.9, "upper_mark_eV": -1.4}, "Pd 4d": {"electrons_per_atom": 9.4, "centre_eV": -2.86, "lower_mark_eV": -4.7, "upper_mark_eV": -1.0}}, "states_at_the_fermi_level_per_eV_per_atom": 0.31, "mean_states_per_eV_per_atom_in_ranges_from_the_fermi_level": {"−1.5 to 0 eV": 1.05, "−0.3 to 0 eV": 0.27, "0 to 0.3 eV": 0.42, "0 to 1.5 eV": 0.45}, "shares_at_the_fermi_level_percent": {"Pd 4d": 44, "Mn 3d": 9, "Sc 3d": 8, "the rest": 39}, "states_at_the_fermi_level_per_eV_per_atom_of_its_element": {"Sc 3d": 0.26, "Mn 3d": 0.15, "Pd 4d": 0.19}}, "structure": {"cell": {"a": 14.031, "b": 4.001, "c": 6.211, "beta": 106.11}, "sites": [["Sc", "2a", 0, 0, 0], ["Mn", "4i", 0.2749, 0, 0.3526], ["Pd", "4i", 0.0967, 0, 0.4616], ["Pd", "4i", 0.1816, 0, 0.9173], ["Pd", "4i", 0.3588, 0, 0.8077], ["Pd", "4i", 0.4561, 0, 0.2741]], "relaxed_in": "r²SCAN", "starting_structure": "a calculated one from the Alexandria database"}, "ground_state": {"method": "r²SCAN", "program": "our DFT code", "energy_above_hull_meV_per_atom": 30, "magnetic_order": "antiferromagnetic"}, "notes_on_the_results": {"notes": ["Within 1.5 eV of the Fermi level the density of states, per eV and atom and averaged over about 0.1 eV, is highest (1.89) at the lower end of that range. Within 1.5 eV of the Fermi level it is lowest (0.25) at −0.15 eV."]}, "run_times": {"this_property": ["Our DFT code, r²SCAN single point with density of states (11 atoms, 486 k-points, 3,179-point k-mesh for the density of states, spin-polarised): 6.0 min on 16 vCPUs (AMD EPYC)."]}}